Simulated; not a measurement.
{"formula": "Ca4LaO(BO3)3", "space_group": "Cm", "property": "the elastic constants, and the bulk, shear and Young's moduli, in a hybrid", "method": {"name": "small strains in a hybrid, starting from the crystal as relaxed in r²SCAN0", "program": "dft", "run_in": "r²SCAN0", "as_run": ["The DFT code strained the relaxed crystal in r²SCAN0. Its stresses are corrected for a coarse k-mesh by runs of r²SCAN."], "in_general": "The crystal is strained slightly along each independent direction, in the hybrid that relaxed it and its own magnetic order. Each cell's atoms are relaxed on a coarse k-mesh, and r²SCAN's change of stress on a fine one corrects for that, except in a magnetic or correlated insulator, or where a strain nearly closes r²SCAN's gap. The moduli are Hill's means at 0 K. The DFT code relaxes the crystal and each strained cell's atoms, and gives the stresses. Our own scripts combine them and fit the constants."}, "notes": ["The DFT code strained the relaxed crystal in r²SCAN0. Its stresses are corrected for a coarse k-mesh by runs of r²SCAN."], "structure": {"cell": {"a": 8.124, "b": 15.985, "c": 3.618, "beta": 101.43}, "sites": [["Ca", "4b", 0, 0.1144, 0], ["Ca", "4b", 0.1289, 0.3188, 0.3387], ["La", "2a", 0.3534, 0, 0.6658], ["B", "2a", 0.7413, 0, 0.3765], ["B", "4b", 0.3127, 0.1959, 0.7574], ["O", "2a", 0.174, 0, 0.0827], ["O", "2a", 0.5689, 0, 0.28], ["O", "4b", 0.1605, 0.1688, 0.5589], ["O", "4b", 0.3216, 0.2706, 0.9434], ["O", "4b", 0.326, 0.4254, 0.4245], ["O", "4b", 0.4548, 0.1485, 0.7638]], "relaxed_in": "r²SCAN0", "starting_structure": "a measured one from the Crystallography Open Database"}, "values": {"bulk_modulus_in_GPa": 106, "shear_modulus_in_GPa": 44, "Young's_modulus_in_GPa": 115}, "notes_on_the_results": {"notes": ["Elastic constants in GPa (atoms relaxed under strains of about 1%, x along a and y in the plane of a and b): C₁₁ = 167, C₁₂ = 71.0, C₁₃ = 86.3, C₂₂ = 172, C₂₃ = 68.6, C₃₃ = 167, C₄₄ = 35.0, C₅₅ = 43.0, C₆₆ = 51.4, C₁₅ = −1.5, C₂₅ = 1.7, C₃₅ = 6.2, C₄₆ = 6.8.", "A polycrystal, by Hill's mean: bulk modulus 106 GPa, shear modulus 43.7 GPa, Young's modulus 115 GPa, Poisson's ratio 0.32.", "Held at the hybrid's lattice and not its own, and with its atoms relaxed, r²SCAN gives a bulk modulus of 107 GPa and a shear modulus of 41.3 GPa."]}, "run_times": {"this_calculation": ["r²SCAN relaxation in a fixed cell for the elastic constants, 9 runs (18 atoms, 81 k-points): from 15 s to 68 s (both of those: 5 steps) on 16 vCPUs, summing to 4.8 min.", "r²SCAN0 relaxation in a fixed cell for the elastic constants, 8 runs (18 atoms, 15 k-points): from 16 s (4 steps) to 48 s (5 steps) on 16 vCPUs, summing to 4.0 min.", "r²SCAN single point for the elastic constants, 12 runs (18 atoms): from 14 s (15 k-points) to 38 s (81 k-points) on 4 vCPUs (Intel Xeon), summing to 4.3 min.", "r²SCAN single point for the elastic constants, 4 runs (18 atoms, 81 k-points): 6 to 7 s each on 16 vCPUs (AMD EPYC), summing to 25 s.", "Together these used 2.7 vCPU-hours."]}}